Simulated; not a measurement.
{"material": "amorphous GaInO₃ on SiGe₃", "family": "amorphous insulators on silicon, germanium and other cubic channels", "design": {"channel": "SiGe3", "host": "Ga", "guest": "In", "share": 0.5, "nitrogen": 0}, "what": "one periodic stack of amorphous GaInO₃ and SiGe₃(001), with two interfaces", "formula": "Ga29In29Ge64O103Si24", "method": "A stack is periodic, with two abrupt interfaces on SiGe₃(001), and has no native oxide, interlayer, hydrogen or fixed charge. The insulator has just enough extra anions to take the electrons of the faces' cut bonds. The channel is an unstrained, ordered cell of eight atoms, and not a random alloy. The insulator was melted and quenched between the faces by the learned potential PET-MAD, with every mass set to 25 u, under restraints that keep the channel whole, its back bonds free of anions, the anions apart and the film unpolarised. Then r²SCAN relaxed it for up to about eight steps at one k-point, with the channel's inner planes held, and lined up the two sides by the potentials at their atoms. The insulator's edges are medians over 6 cells of the glass alone, which PET-MAD quenched and r²SCAN relaxed. They are from PBE0 with 1/ε∞ of exact exchange, in one snapshot of PET-MAD's zero-point and 300 K vibrations. The channel's edges are HSE06's at r²SCAN's lattice, with the valence edge raised as spin–orbit coupling raises r²SCAN's. The code is our DFT code, but for the channel's lattice and spin–orbit shift and the glass's ε∞, which are VASP's.", "check_against_measurements": {"summary": "This method failed its check, against internal photoemission from one group on 12 channels and photoemission from seven groups on silicon. Between channels, a change in the insulator's conduction edge over the channel's valence edge was 0.68 eV off (root mean square), where 0.5 was allowed and predicting no change gives 0.70. A change of insulator was 0.69 eV off for electrons, against 0.64, and 0.87 for holes, against 0.92. Without silica, both were about twice as far off as predicting no change. Against internal photoemission, the conduction edges of insulators other than silica lay 0.5 eV too low on silicon, on average, and 0.5 eV too high on germanium. Barriers for holes were 0.7 eV too high on average, and Al₂O₃'s and HfO₂'s on silicon 0.9 to 2.3 eV too high. Nine of the alloy channels weren't compared, SiGe among them. The channel's gap, which the barrier for electrons subtracts, is unchecked, as are the density, the permittivity and the bonds.", "properties": {}}, "caveats": ["The potential feels no long-range field, and it sets where the ions near the interface end up, and so the interface's dipole. Melting eight pairs again in r²SCAN moved their mean barriers by up to 0.7 eV, and the standard errors leave that out.", "A stack has a gap if r²SCAN gives it over 0.3 eV at its one k-point. The others are averaged in, and the mean is unsound if they are the majority.", "By our own rule, a cell is partly crystallised if its cations' strongest Bragg peak is over half a perfect crystal's. Glassy ones have 0.15 to 0.4 of it, and some lie between.", "The hybrid's gaps of these glasses can miss those of real films by about 2 eV either way. Silica's is 9.9 eV against a measured 8.9 (Afanas'ev and Stesmans, 2000)."], "this_stack": {"electron_barrier_ev": null, "hole_barrier_ev": null, "r2scan_gap_at_one_k_point_ev": 0.088}, "mean_of_all_stacks": {"electron_barrier_ev": null, "hole_barrier_ev": null, "percent_with_a_gap": 10.0}, "partly_crystallised": false, "strongest_bragg_peak_of_the_cations": 0.196, "mean_atom_of_the_channel_faces": {"bonds_to_insulator_anions": 2.188, "bonds_to_insulator_cations": 0.0, "bonds_along_the_face": 0.0, "share_with_under_four_bonds": 0.0}, "largest_force_left_ev_angstrom": 0.158, "quench_ps": 13.8, "structure_from_learned_potential": {"lattice_angstrom": [[11.229, 0.0, 0.0], [0.0, 11.229, 0.0], [0.0, 0.0, 32.843]], "sites_fractional": [["Ge", 0.9684, 0.999, 0.4192], ["Ge", 0.2736, 0.2209, 0.4372], ["Ge", 0.049, 0.5101, 0.4311], ["Ge", 0.2335, 0.7414, 0.4257], ["Ge", 0.4995, 0.0249, 0.4358], ["Ge", 0.7228, 0.2267, 0.4224], ["Ge", 0.5328, 0.5169, 0.4359], ["Ge", 0.7505, 0.7477, 0.4315], ["Ge", 0.3797, 0.1238, 0.3797], ["Ge", 0.3786, 0.6171, 0.3892], ["Ge", 0.8614, 0.1296, 0.3757], ["Ge", 0.8825, 0.6163, 0.3902], ["Si", 0.1483, 0.3653, 0.3874], ["Si", 0.1249, 0.8836, 0.3841], ["Si", 0.6214, 0.3799, 0.3852], ["Si", 0.6216, 0.8788, 0.3895], ["Si", 0.2493, 0.9991, 0.3416], ["Si", 0.2527, 0.4968, 0.344], ["Si", 0.7389, 0.9917, 0.3414], ["Si", 0.7527, 0.4994, 0.3448], ["Ge", 0.0071, 0.2595, 0.343], ["Ge", 0.9994, 0.7501, 0.3443], ["Ge", 0.5031, 0.2571, 0.3412], ["Ge", 0.5014, 0.7509, 0.3457], ["Ge", 0.1264, 0.1236, 0.2992], ["Ge", 0.3736, 0.3764, 0.2992], ["Ge", 0.1264, 0.6236, 0.2992], ["Ge", 0.3736, 0.8764, 0.2992], ["Ge", 0.6264, 0.1236, 0.2992], ["Ge", 0.8736, 0.3764, 0.2992], ["Ge", 0.6264, 0.6236, 0.2992], ["Ge", 0.8736, 0.8764, 0.2992], ["Ge", 0.0014, 0.9986, 0.2555], ["Ge", 0.2486, 0.2514, 0.2555], ["Ge", 0.0014, 0.4986, 0.2555], ["Ge", 0.2486, 0.7514, 0.2555], ["Ge", 0.5014, 0.9986, 0.2555], ["Ge", 0.7486, 0.2514, 0.2555], ["Ge", 0.5014, 0.4986, 0.2555], ["Ge", 0.7486, 0.7514, 0.2555], ["Ge", 0.3736, 0.1236, 0.2127], ["Ge", 0.3736, 0.6236, 0.2127], ["Ge", 0.8736, 0.1236, 0.2127], ["Ge", 0.8736, 0.6236, 0.2127], ["Si", 0.1264, 0.3764, 0.2127], ["Si", 0.1264, 0.8764, 0.2127], ["Si", 0.6264, 0.3764, 0.2127], ["Si", 0.6264, 0.8764, 0.2127], ["Si", 0.2486, 0.9986, 0.171], ["Si", 0.2486, 0.4986, 0.171], ["Si", 0.7486, 0.9986, 0.171], ["Si", 0.7486, 0.4986, 0.171], ["Ge", 0.0014, 0.2514, 0.1709], ["Ge", 0.0014, 0.7514, 0.1709], ["Ge", 0.5014, 0.2514, 0.1709], ["Ge", 0.5014, 0.7514, 0.1709], ["Ge", 0.1264, 0.1236, 0.1282], ["Ge", 0.3736, 0.3764, 0.1282], ["Ge", 0.1264, 0.6236, 0.1282], ["Ge", 0.3736, 0.8764, 0.1282], ["Ge", 0.6264, 0.1236, 0.1282], ["Ge", 0.8736, 0.3764, 0.1282], ["Ge", 0.6264, 0.6236, 0.1282], ["Ge", 0.8736, 0.8764, 0.1282], ["Ge", 0.9998, 0.9993, 0.0843], ["Ge", 0.2522, 0.2496, 0.0864], ["Ge", 0.0038, 0.4969, 0.0816], ["Ge", 0.2509, 0.7491, 0.082], ["Ge", 0.5044, 0.9985, 0.0834], ["Ge", 0.7507, 0.2517, 0.0814], ["Ge", 0.4985, 0.5038, 0.0824], ["Ge", 0.7555, 0.7459, 0.0838], ["Ge", 0.3803, 0.1322, 0.0433], ["Ge", 0.3713, 0.625, 0.0349], ["Ge", 0.8769, 0.1194, 0.0386], ["Ge", 0.8829, 0.6258, 0.0369], ["Si", 0.1354, 0.368, 0.0422], ["Si", 0.1294, 0.8818, 0.0421], ["Si", 0.6305, 0.3866, 0.0401], ["Si", 0.6335, 0.8736, 0.0429], ["Si", 0.2436, 0.0201, 0.0046], ["Si", 0.2675, 0.466, 0.9971], ["Si", 0.7746, 0.9666, 0.0003], ["Si", 0.7288, 0.5307, 0.9975], ["Ge", 0.0347, 0.2205, 0.9979], ["Ge", 0.9998, 0.7753, 0.9927], ["Ge", 0.4897, 0.2742, 0.9981], ["Ge", 0.5234, 0.7486, 0.9946], ["Ga", 0.4203, 0.8343, 0.5046], ["O", 0.6191, 0.7399, 0.8104], ["In", 0.9786, 0.2468, 0.4873], ["In", 0.2156, 0.8617, 0.6384], ["O", 0.8143, 0.4603, 0.8671], ["Ga", 0.7451, 0.9824, 0.9102], ["O", 0.3184, 0.7249, 0.6834], ["O", 0.7127, 0.2815, 0.5749], ["In", 0.2105, 0.004, 0.4952], ["Ga", 0.7461, 0.5589, 0.9075], ["O", 0.826, 0.0347, 0.8077], ["Ga", 0.2429, 0.3525, 0.6904], ["Ga", 0.0266, 0.0089, 0.569], ["O", 0.5047, 0.7018, 0.5164], ["Ga", 0.6365, 0.6339, 0.7695], ["O", 0.0927, 0.2736, 0.6758], ["O", 0.3259, 0.1657, 0.6353], ["O", 0.6861, 0.3867, 0.7121], ["O", 0.5485, 0.2389, 0.5146], ["O", 0.3914, 0.4279, 0.7054], ["In", 0.7632, 0.2285, 0.688], ["O", 0.624, 0.4805, 0.7877], ["O", 0.6576, 0.5347, 0.5543], ["O", 0.8471, 0.3269, 0.6415], ["In", 0.2691, 0.547, 0.5931], ["O", 0.0454, 0.2552, 0.7708], ["Ga", 0.4927, 0.777, 0.6206], ["O", 0.3331, 0.335, 0.4673], ["In", 0.2934, 0.1027, 0.8796], ["Ga", 0.524, 0.933, 0.8467], ["O", 0.6694, 0.8914, 0.8711], ["O", 0.5315, 0.952, 0.4873], ["O", 0.5511, 0.0844, 0.5765], ["O", 0.6705, 0.1027, 0.6463], ["In", 0.5822, 0.0011, 0.694], ["O", 0.3438, 0.5737, 0.8667], ["O", 0.5729, 0.3599, 0.6327], ["O", 0.6983, 0.0065, 0.9612], ["O", 0.4721, 0.053, 0.8861], ["O", 0.1468, 0.5992, 0.5525], ["In", 0.2895, 0.7166, 0.822], ["Ga", 0.8688, 0.1128, 0.8564], ["In", 0.1713, 0.6166, 0.9126], ["Ga", 0.3866, 0.7219, 0.7342], ["O", 0.2432, 0.402, 0.8053], ["O", 0.3219, 0.7034, 0.9309], ["O", 0.1487, 0.111, 0.9829], ["O", 0.3365, 0.9498, 0.9764], ["In", 0.5504, 0.4841, 0.6823], ["In", 0.9443, 0.6677, 0.7454], ["O", 0.0557, 0.7582, 0.9413], ["Ga", 0.2981, 0.0879, 0.6841], ["Ga", 0.5667, 0.1861, 0.9002], ["In", 0.0122, 0.4884, 0.5443], ["O", 0.1321, 0.6376, 0.4483], ["Ga", 0.8596, 0.949, 0.7067], ["O", 0.0617, 0.354, 0.5927], ["O", 0.362, 0.0878, 0.4635], ["O", 0.6673, 0.5989, 0.65], ["O", 0.2623, 0.2082, 0.7215], ["In", 0.9255, 0.7132, 0.625], ["O", 0.8829, 0.7585, 0.8126], ["O", 0.9015, 0.9827, 0.8928], ["O", 0.311, 0.8392, 0.7691], ["O", 0.1625, 0.0168, 0.6004], ["O", 0.3619, 0.606, 0.7751], ["O", 0.6297, 0.1655, 0.7311], ["Ga", 0.4606, 0.6696, 0.8972], ["Ga", 0.741, 0.7614, 0.8453], ["Ga", 0.6871, 0.0819, 0.7788], ["O", 0.9319, 0.0738, 0.4667], ["In", 0.1663, 0.6202, 0.6899], ["In", 0.7278, 0.46, 0.6103], ["O", 0.7836, 0.4853, 0.955], ["O", 0.4326, 0.6366, 0.5973], ["O", 0.8265, 0.8306, 0.666], ["O", 0.6387, 0.6309, 0.4386], ["O", 0.1806, 0.4587, 0.7311], ["Ga", 0.4905, 0.5536, 0.5406], ["O", 0.3226, 0.92, 0.5381], ["O", 0.7715, 0.7627, 0.4876], ["O", 0.1852, 0.965, 0.6892], ["O", 0.8886, 0.8704, 0.436], ["Ga", 0.097, 0.4099, 0.7779], ["O", 0.0508, 0.9211, 0.5228], ["O", 0.4539, 0.3136, 0.7761], ["Ga", 0.3926, 0.3, 0.5178], ["O", 0.879, 0.8784, 0.9834], ["O", 0.7643, 0.6709, 0.7344], ["In", 0.3719, 0.0401, 0.583], ["O", 0.7166, 0.9541, 0.7351], ["O", 0.1792, 0.4983, 0.9608], ["In", 0.6908, 0.7212, 0.5422], ["Ga", 0.6929, 0.7261, 0.6868], ["In", 0.1799, 0.2153, 0.5955], ["O", 0.1228, 0.7192, 0.8568], ["O", 0.5933, 0.5798, 0.8895], ["O", 0.1091, 0.7205, 0.6328], ["O", 0.2965, 0.8337, 0.4651], ["O", 0.6327, 0.6332, 0.9855], ["O", 0.2277, 0.9461, 0.9012], ["In", 0.0046, 0.4297, 0.649], ["In", 0.0645, 0.3173, 0.9], ["O", 0.9074, 0.1098, 0.7031], ["Ga", 0.5974, 0.2141, 0.6084], ["Ga", 0.6159, 0.3266, 0.7591], ["O", 0.9867, 0.5275, 0.7879], ["In", 0.6663, 0.391, 0.8409], ["O", 0.0308, 0.4313, 0.4781], ["In", 0.7375, 0.9571, 0.5967], ["O", 0.1113, 0.0437, 0.7563], ["Ga", 0.9324, 0.9101, 0.7969], ["O", 0.627, 0.1204, 0.4481], ["O", 0.0575, 0.9646, 0.8281], ["O", 0.0082, 0.198, 0.8525], ["In", 0.3944, 0.1354, 0.7706], ["In", 0.6927, 0.3658, 0.5144], ["O", 0.8428, 0.8019, 0.5742], ["Ga", 0.6011, 0.0816, 0.5182], ["O", 0.7231, 0.138, 0.8854], ["O", 0.5488, 0.2222, 0.9529], ["O", 0.9771, 0.584, 0.6845], ["O", 0.248, 0.2744, 0.8943], ["O", 0.7016, 0.2468, 0.8005], ["O", 0.6018, 0.8339, 0.5826], ["O", 0.5399, 0.6561, 0.7228], ["O", 0.145, 0.1596, 0.4632], ["O", 0.1233, 0.7246, 0.7415], ["O", 0.5382, 0.0299, 0.8009], ["O", 0.9013, 0.541, 0.6005], ["Ga", 0.3489, 0.4444, 0.7619], ["O", 0.8306, 0.6899, 0.8866], ["O", 0.4186, 0.8107, 0.8623], ["In", 0.9555, 0.593, 0.8468], ["O", 0.207, 0.4724, 0.6483], ["O", 0.8817, 0.3623, 0.5336], ["O", 0.7472, 0.019, 0.5327], ["O", 0.8993, 0.051, 0.6026], ["O", 0.3769, 0.3806, 0.9826], ["O", 0.5415, 0.4664, 0.4883], ["O", 0.3871, 0.9043, 0.6256], ["O", 0.417, 0.0289, 0.7169], ["O", 0.7938, 0.2944, 0.4648], ["O", 0.5118, 0.8014, 0.9425], ["Ga", 0.0629, 0.1698, 0.7209], ["Ga", 0.1635, 0.8887, 0.7413], ["In", 0.0572, 0.8776, 0.8874], ["O", 0.5163, 0.3145, 0.8683], ["In", 0.3468, 0.3917, 0.858], ["In", 0.8736, 0.9171, 0.4999], ["O", 0.3022, 0.1866, 0.5475], ["O", 0.9809, 0.2636, 0.9505], ["O", 0.0343, 0.1648, 0.5462], ["O", 0.9573, 0.8722, 0.7428], ["Ga", 0.3516, 0.8646, 0.9297], ["O", 0.3823, 0.4357, 0.5528], ["Ga", 0.1016, 0.1246, 0.807], ["O", 0.2662, 0.1276, 0.8177], ["O", 0.579, 0.831, 0.6669], ["O", 0.0736, 0.4883, 0.8803], ["In", 0.8941, 0.2368, 0.5842]]}, "structure_after_r2scan": {"lattice_angstrom": [[11.229, 0.0, 0.0], [0.0, 11.229, 0.0], [0.0, 0.0, 32.843]], "sites_fractional": [["Ge", 0.9625, 0.9912, 0.4215], ["Ge", 0.2748, 0.2077, 0.4417], ["Ge", 0.0503, 0.5022, 0.4339], ["Ge", 0.231, 0.7359, 0.4257], ["Ge", 0.4972, 0.0223, 0.4379], ["Ge", 0.7229, 0.2231, 0.4224], ["Ge", 0.5347, 0.5144, 0.4294], ["Ge", 0.7463, 0.7454, 0.4337], ["Ge", 0.3747, 0.1253, 0.3802], ["Ge", 0.3754, 0.6153, 0.3882], ["Ge", 0.8625, 0.1247, 0.3771], ["Ge", 0.8812, 0.6134, 0.3915], ["Si", 0.1442, 0.3631, 0.3862], ["Si", 0.1231, 0.88, 0.3857], ["Si", 0.6271, 0.3754, 0.3835], ["Si", 0.6208, 0.8764, 0.3889], ["Si", 0.2464, 0.9972, 0.3422], ["Si", 0.2503, 0.4952, 0.3435], ["Si", 0.7381, 0.9915, 0.3414], ["Si", 0.7548, 0.4995, 0.3441], ["Ge", 0.005, 0.2558, 0.3428], ["Ge", 0.9976, 0.7479, 0.345], ["Ge", 0.502, 0.2554, 0.341], ["Ge", 0.5, 0.7504, 0.3452], ["Ge", 0.1264, 0.1236, 0.2992], ["Ge", 0.3736, 0.3764, 0.2992], ["Ge", 0.1264, 0.6236, 0.2992], ["Ge", 0.3736, 0.8764, 0.2992], ["Ge", 0.6264, 0.1236, 0.2992], ["Ge", 0.8736, 0.3764, 0.2992], ["Ge", 0.6264, 0.6236, 0.2992], ["Ge", 0.8736, 0.8764, 0.2992], ["Ge", 0.0014, 0.9986, 0.2555], ["Ge", 0.2486, 0.2514, 0.2555], ["Ge", 0.0014, 0.4986, 0.2555], ["Ge", 0.2486, 0.7514, 0.2555], ["Ge", 0.5014, 0.9986, 0.2555], ["Ge", 0.7486, 0.2514, 0.2555], ["Ge", 0.5014, 0.4986, 0.2555], ["Ge", 0.7486, 0.7514, 0.2555], ["Ge", 0.3736, 0.1236, 0.2127], ["Ge", 0.3736, 0.6236, 0.2127], ["Ge", 0.8736, 0.1236, 0.2127], ["Ge", 0.8736, 0.6236, 0.2127], ["Si", 0.1264, 0.3764, 0.2127], ["Si", 0.1264, 0.8764, 0.2127], ["Si", 0.6264, 0.3764, 0.2127], ["Si", 0.6264, 0.8764, 0.2127], ["Si", 0.2486, 0.9986, 0.171], ["Si", 0.2486, 0.4986, 0.171], ["Si", 0.7486, 0.9986, 0.171], ["Si", 0.7486, 0.4986, 0.171], ["Ge", 0.0014, 0.2514, 0.1709], ["Ge", 0.0014, 0.7514, 0.1709], ["Ge", 0.5014, 0.2514, 0.1709], ["Ge", 0.5014, 0.7514, 0.1709], ["Ge", 0.1264, 0.1236, 0.1282], ["Ge", 0.3736, 0.3764, 0.1282], ["Ge", 0.1264, 0.6236, 0.1282], ["Ge", 0.3736, 0.8764, 0.1282], ["Ge", 0.6264, 0.1236, 0.1282], ["Ge", 0.8736, 0.3764, 0.1282], ["Ge", 0.6264, 0.6236, 0.1282], ["Ge", 0.8736, 0.8764, 0.1282], ["Ge", 0.9987, 0.9998, 0.0846], ["Ge", 0.2518, 0.2496, 0.0868], ["Ge", 0.0027, 0.4972, 0.0827], ["Ge", 0.2495, 0.7499, 0.0823], ["Ge", 0.5023, 0.9994, 0.0844], ["Ge", 0.7495, 0.2526, 0.0826], ["Ge", 0.4964, 0.5053, 0.0828], ["Ge", 0.754, 0.7462, 0.0843], ["Ge", 0.3781, 0.1305, 0.0434], ["Ge", 0.3666, 0.6243, 0.0348], ["Ge", 0.8725, 0.1202, 0.0395], ["Ge", 0.8808, 0.6247, 0.0375], ["Si", 0.1316, 0.3676, 0.0433], ["Si", 0.1289, 0.8831, 0.0419], ["Si", 0.6281, 0.3859, 0.0412], ["Si", 0.6281, 0.8726, 0.0439], ["Si", 0.241, 0.0222, 0.004], ["Si", 0.2617, 0.464, 0.9981], ["Si", 0.7676, 0.9681, 0.0028], ["Si", 0.7259, 0.5296, 0.9994], ["Ge", 0.0302, 0.221, 0.0002], ["Ge", 0.9922, 0.7794, 0.9955], ["Ge", 0.4856, 0.2767, 0.0005], ["Ge", 0.5201, 0.7457, 0.9961], ["Ga", 0.414, 0.8307, 0.5056], ["O", 0.5993, 0.7489, 0.8143], ["In", 0.9756, 0.2392, 0.4898], ["In", 0.1988, 0.8615, 0.6434], ["O", 0.799, 0.4673, 0.8687], ["Ga", 0.732, 0.9895, 0.9129], ["O", 0.2933, 0.7367, 0.689], ["O", 0.7021, 0.276, 0.5765], ["In", 0.1976, 0.9903, 0.4959], ["Ga", 0.732, 0.5617, 0.9107], ["O", 0.8086, 0.0492, 0.8112], ["Ga", 0.2266, 0.3585, 0.6951], ["Ga", 0.0163, 0.0015, 0.571], ["O", 0.4904, 0.6969, 0.5226], ["Ga", 0.6135, 0.6462, 0.7719], ["O", 0.0744, 0.2775, 0.683], ["O", 0.3121, 0.1567, 0.6388], ["O", 0.6485, 0.4009, 0.7124], ["O", 0.5429, 0.231, 0.5151], ["O", 0.3735, 0.4392, 0.7091], ["In", 0.732, 0.2432, 0.6912], ["O", 0.6056, 0.4938, 0.7906], ["O", 0.6524, 0.5265, 0.5515], ["O", 0.8277, 0.3291, 0.6446], ["In", 0.2831, 0.5352, 0.5979], ["O", 0.0255, 0.2639, 0.7755], ["Ga", 0.4836, 0.7723, 0.6274], ["O", 0.3232, 0.3269, 0.4716], ["In", 0.2782, 0.1097, 0.8835], ["Ga", 0.5095, 0.9404, 0.85], ["O", 0.6551, 0.9001, 0.8739], ["O", 0.5293, 0.9458, 0.4885], ["O", 0.5367, 0.081, 0.5794], ["O", 0.652, 0.1095, 0.6502], ["In", 0.561, 0.0111, 0.6982], ["O", 0.3319, 0.5785, 0.869], ["O", 0.5574, 0.3639, 0.6324], ["O", 0.6885, 0.0085, 0.9643], ["O", 0.4574, 0.0593, 0.8892], ["O", 0.1575, 0.5727, 0.5569], ["In", 0.2732, 0.7236, 0.8265], ["Ga", 0.8579, 0.1209, 0.8605], ["In", 0.1566, 0.6209, 0.9159], ["Ga", 0.3662, 0.7356, 0.7385], ["O", 0.2206, 0.4167, 0.8089], ["O", 0.3072, 0.7075, 0.9338], ["O", 0.1446, 0.1143, 0.9836], ["O", 0.3337, 0.9601, 0.9734], ["In", 0.5182, 0.505, 0.6772], ["In", 0.9249, 0.6766, 0.7488], ["O", 0.0423, 0.7603, 0.9434], ["Ga", 0.2784, 0.0923, 0.6893], ["Ga", 0.5541, 0.1919, 0.9026], ["In", 0.0091, 0.4788, 0.5497], ["O", 0.1339, 0.63, 0.4492], ["Ga", 0.8374, 0.9604, 0.7106], ["O", 0.0444, 0.3411, 0.5983], ["O", 0.3584, 0.0798, 0.4663], ["O", 0.6686, 0.6082, 0.652], ["O", 0.2589, 0.2183, 0.7251], ["In", 0.9068, 0.7074, 0.6301], ["O", 0.8643, 0.7682, 0.8163], ["O", 0.8878, 0.9879, 0.8955], ["O", 0.2864, 0.8476, 0.7742], ["O", 0.1524, 0.0101, 0.6021], ["O", 0.3442, 0.6174, 0.7787], ["O", 0.597, 0.1774, 0.7349], ["Ga", 0.4477, 0.6678, 0.9011], ["Ga", 0.723, 0.7681, 0.8488], ["Ga", 0.6679, 0.0977, 0.7825], ["O", 0.9236, 0.0661, 0.4688], ["In", 0.147, 0.6233, 0.692], ["In", 0.7142, 0.4608, 0.6113], ["O", 0.7791, 0.4848, 0.9564], ["O", 0.4325, 0.6136, 0.6255], ["O", 0.8101, 0.843, 0.6688], ["O", 0.6169, 0.6451, 0.4364], ["O", 0.1609, 0.4668, 0.7348], ["Ga", 0.495, 0.5359, 0.5274], ["O", 0.3167, 0.9193, 0.5382], ["O", 0.7585, 0.7575, 0.4898], ["O", 0.164, 0.9711, 0.6923], ["O", 0.8832, 0.8616, 0.4383], ["Ga", 0.0758, 0.4191, 0.7815], ["O", 0.0396, 0.9119, 0.5247], ["O", 0.4304, 0.3292, 0.7825], ["Ga", 0.3868, 0.29, 0.5215], ["O", 0.8713, 0.8801, 0.9854], ["O", 0.7454, 0.6841, 0.7385], ["In", 0.3586, 0.0324, 0.5863], ["O", 0.6964, 0.9692, 0.7398], ["O", 0.174, 0.4923, 0.9608], ["In", 0.6818, 0.7168, 0.5466], ["Ga", 0.6799, 0.7342, 0.6898], ["In", 0.1682, 0.208, 0.5986], ["O", 0.106, 0.7244, 0.8597], ["O", 0.5784, 0.5746, 0.8919], ["O", 0.0894, 0.7224, 0.6363], ["O", 0.2918, 0.8267, 0.466], ["O", 0.6297, 0.6313, 0.9864], ["O", 0.2133, 0.9497, 0.902], ["In", 0.9876, 0.4272, 0.6529], ["In", 0.0559, 0.3263, 0.9048], ["O", 0.8786, 0.1232, 0.708], ["Ga", 0.5832, 0.2145, 0.6101], ["Ga", 0.5881, 0.3444, 0.761], ["O", 0.9662, 0.5371, 0.7911], ["In", 0.6478, 0.4027, 0.8435], ["O", 0.029, 0.4249, 0.4805], ["In", 0.7286, 0.9481, 0.6028], ["O", 0.095, 0.0554, 0.759], ["Ga", 0.9103, 0.9209, 0.8007], ["O", 0.624, 0.1184, 0.4469], ["O", 0.0395, 0.9722, 0.8305], ["O", 0.998, 0.2044, 0.8572], ["In", 0.3795, 0.146, 0.7736], ["In", 0.6931, 0.3531, 0.5152], ["O", 0.8316, 0.7961, 0.5779], ["Ga", 0.5907, 0.0736, 0.5232], ["O", 0.7109, 0.1448, 0.8884], ["O", 0.5468, 0.2258, 0.9555], ["O", 0.9557, 0.5859, 0.6874], ["O", 0.2374, 0.2829, 0.8966], ["O", 0.6806, 0.2623, 0.801], ["O", 0.5899, 0.826, 0.5874], ["O", 0.5191, 0.6717, 0.7256], ["O", 0.1388, 0.1482, 0.4635], ["O", 0.1004, 0.7332, 0.7426], ["O", 0.5211, 0.0396, 0.8048], ["O", 0.8914, 0.5371, 0.6017], ["Ga", 0.3265, 0.4577, 0.7649], ["O", 0.8113, 0.6955, 0.89], ["O", 0.4043, 0.8185, 0.8675], ["In", 0.9381, 0.6001, 0.8503], ["O", 0.1909, 0.4705, 0.6514], ["O", 0.8787, 0.3524, 0.5357], ["O", 0.7363, 0.0107, 0.5369], ["O", 0.8901, 0.0454, 0.6051], ["O", 0.3722, 0.38, 0.984], ["O", 0.5469, 0.4559, 0.4809], ["O", 0.369, 0.8881, 0.6248], ["O", 0.3949, 0.0261, 0.7219], ["O", 0.7939, 0.2882, 0.4653], ["O", 0.5045, 0.7938, 0.9436], ["Ga", 0.0303, 0.1778, 0.726], ["Ga", 0.1415, 0.8968, 0.7446], ["In", 0.0424, 0.883, 0.89], ["O", 0.5025, 0.3189, 0.871], ["In", 0.3352, 0.3956, 0.8582], ["In", 0.8614, 0.9125, 0.5024], ["O", 0.2958, 0.1861, 0.5523], ["O", 0.9701, 0.2619, 0.9532], ["O", 0.0265, 0.1568, 0.5482], ["O", 0.9364, 0.8844, 0.7467], ["Ga", 0.3431, 0.867, 0.9284], ["O", 0.3922, 0.4345, 0.5523], ["Ga", 0.0871, 0.1321, 0.8108], ["O", 0.2514, 0.1371, 0.8213], ["O", 0.5676, 0.8418, 0.6708], ["O", 0.0548, 0.4961, 0.8841], ["In", 0.882, 0.2299, 0.5879]]}, "definitions": "The barrier for holes is the channel's valence edge less the insulator's, and that for electrons is the insulator's conduction edge less the channel's. By our own rule, the glass's valence edge passes over one filled level for every 20 anions, which in oxides usually puts it 0.2 to 0.7 eV under the highest, and with nitrogen can put it further. Its conduction edge passes over up to as many empty levels that are spread over fewer than ten atoms.", "notes_on_the_results": {"why_null": "Most of this design's stacks have no gap, so charge can cross their interfaces and pin the line-up. The mean barriers are left null, as are those of each stack with no gap."}, "run_times": ["r²SCAN and HSE06 on the channel's crystal in our DFT code (8 atoms): 227 s on 16 vCPUs (AMD EPYC).", "melt, quench and vibrations of the glass with PET-MAD, 6 runs (120 atoms): 2,327 to 3,367 s each on 4 vCPUs (AMD EPYC).", "r²SCAN relaxation of the glass in our DFT code, 6 runs (120 atoms): 232 to 1,152 s each on 16 vCPUs (Intel Xeon).", "levels of the glass in our DFT code, once with HSE06 and twice with dielectric-dependent PBE0, 6 runs (120 atoms): 432 to 742 s each on 16 vCPUs (AMD EPYC, Intel Xeon).", "melt and quench of the insulator on the channel with PET-MAD, 10 runs (249 atoms): 565 to 1,381 s each on 16 vCPUs (AMD EPYC, Intel Xeon).", "r²SCAN relaxation of the stack in our DFT code, 10 runs (249 atoms): 275 to 1,226 s each on 16 vCPUs (AMD EPYC, Intel Xeon)."]}